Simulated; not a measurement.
{"material": "amorphous Zr₀.₆Si₀.₄O₁.₂₂N₀.₅₂ on GaN", "family": "amorphous insulators on GaN and silicon carbide", "design": {"channel": "GaN", "host": "Zr", "guest": "Si", "share": 0.4, "nitrogen": 0.3}, "what": "one cell of amorphous Zr₀.₆Si₀.₄O₁.₂₂N₀.₅₂", "formula": "Zr24N20O50Si16", "method": "Quenched from the melt with the learned potential PET-MAD, which also gave the vibrations, and relaxed with its cell in r²SCAN (our DFT code). The gap with vibrations is from one snapshot, so its difference from the gap at rest is noisy. A gap is at Γ. It passes over one filled level for every 20 anions, and up to as many empty ones that are spread over fewer than ten atoms. The optical permittivity is from r²SCAN in VASP.", "check_against_measurements": {"summary": "Barriers for holes were compared with 18 photoemission values from three groups, mostly of simple oxides on GaN. A change of insulator within one group's values was 0.63 eV off, against 1.03 eV for predicting no change, but among the metal oxides alone it was hardly better than predicting no change. Barriers for electrons failed the same check (1.6 eV off, no better than no change), and oxynitrides, the interface's own dipole and the other properties are unchecked.", "properties": {"barrier for holes": {"bar": "missed, with an error in a change of 0.63 eV, where 0.5 was allowed and predicting no change gives 1.03", "least_change_taken_as_resolved": "0.65 eV"}}, "failed": {"barrier for electrons": "an error in a change of 1.63 eV, against a bar of 0.50 and 1.60 for predicting no change"}}, "known_limit": "Against 12 measured cases on GaN and SiC, ten of this method's conduction edges were within about 0.8 eV, as often high as low. MgO's was about 3 eV too low, and that of an oxide of Al and Ti 1.5 eV too high. So a change in the barrier for electrons between insulators was no better than predicting none.", "caveats": ["By our own rule, a cell is partly crystallised if its cations' strongest Bragg peak is over half a perfect crystal's. Glassy ones have 0.15 to 0.4 of it, and some lie between.", "The hybrid's gaps of these glasses can miss those of real films by about 2 eV either way. Silica's is 9.9 eV against a measured 8.9 (Afanas'ev and Stesmans, 2000), and MgO's barriers on GaN are 2.3 eV for holes and 0.1 for electrons, against a measured 1.2 and 2.8 (Supardan and colleagues, 2019)."], "quench_ps": 13.8, "partly_crystallised": false, "density_g_cm3": 4.306, "optical_permittivity_zz": 4.241, "gap_ev": {"r2scan": 3.343, "hse06": 4.234, "dielectric_dependent_pbe0": 4.871, "dielectric_dependent_pbe0_with_vibrations": 4.602}, "cations": {"Si": {"anions_around": 4.0, "median_bond_angstrom": 1.666}, "Zr": {"anions_around": 6.458, "median_bond_angstrom": 2.157}}, "largest_force_left_ev_angstrom": 0.041, "structure_from_learned_potential": {"lattice_angstrom": [[11.297, 0.0, 0.0], [0.0, 11.297, 0.0], [0.0, 0.0, 11.297]], "sites_fractional": [["Si", 0.2868, 0.547, 0.8133], ["O", 0.3175, 0.1892, 0.9269], ["O", 0.2489, 0.337, 0.4489], ["Zr", 0.9311, 0.9008, 0.6609], ["N", 0.232, 0.5005, 0.1074], ["Zr", 0.155, 0.1103, 0.6559], ["O", 0.6646, 0.3961, 0.4714], ["O", 0.74, 0.8421, 0.957], ["Zr", 0.4874, 0.7274, 0.6533], ["O", 0.5939, 0.2703, 0.167], ["O", 0.4826, 0.4899, 0.0672], ["O", 0.8047, 0.6791, 0.1355], ["O", 0.6922, 0.5592, 0.9639], ["Zr", 0.6119, 0.3353, 0.6488], ["N", 0.2818, 0.0109, 0.7421], ["Zr", 0.0413, 0.8971, 0.3852], ["O", 0.0884, 0.6629, 0.9972], ["Zr", 0.4221, 0.0707, 0.8479], ["O", 0.5333, 0.703, 0.0392], ["O", 0.1523, 0.8604, 0.8915], ["Zr", 0.4322, 0.8297, 0.0744], ["O", 0.3794, 0.1524, 0.5091], ["O", 0.9868, 0.4851, 0.5827], ["Zr", 0.7645, 0.7304, 0.5127], ["O", 0.6875, 0.2354, 0.8065], ["Zr", 0.9786, 0.2509, 0.3697], ["N", 0.3426, 0.4214, 0.8936], ["Si", 0.9552, 0.1335, 0.8849], ["O", 0.5384, 0.8571, 0.5092], ["Zr", 0.8885, 0.2136, 0.6379], ["N", 0.1902, 0.7449, 0.3713], ["N", 0.1681, 0.9483, 0.2503], ["Zr", 0.1475, 0.3996, 0.5984], ["Zr", 0.645, 0.6142, 0.1535], ["Zr", 0.5328, 0.5377, 0.4273], ["N", 0.9671, 0.728, 0.5596], ["Si", 0.7547, 0.435, 0.3644], ["Si", 0.3275, 0.2872, 0.8191], ["O", 0.5332, 0.984, 0.712], ["O", 0.834, 0.1745, 0.4641], ["N", 0.8215, 0.3291, 0.2817], ["O", 0.8263, 0.0633, 0.9111], ["Si", 0.3523, 0.4308, 0.0484], ["N", 0.9596, 0.7516, 0.2997], ["N", 0.5794, 0.6989, 0.3114], ["Zr", 0.7775, 0.3927, 0.8677], ["Si", 0.2537, 0.828, 0.2626], ["O", 0.5777, 0.7069, 0.8099], ["O", 0.3559, 0.3128, 0.1358], ["O", 0.6461, 0.4834, 0.2764], ["Si", 0.4978, 0.9992, 0.2639], ["Si", 0.4626, 0.2479, 0.2113], ["O", 0.8384, 0.9071, 0.4574], ["Si", 0.8861, 0.7898, 0.1771], ["O", 0.6109, 0.4412, 0.795], ["N", 0.6174, 0.6241, 0.5589], ["Si", 0.382, 0.2907, 0.4705], ["N", 0.9714, 0.0709, 0.304], ["N", 0.4034, 0.8778, 0.2978], ["N", 0.0143, 0.0739, 0.7589], ["N", 0.0432, 0.2448, 0.5463], ["Zr", 0.7219, 0.9894, 0.0471], ["Zr", 0.2113, 0.4066, 0.2705], ["O", 0.1313, 0.2417, 0.2469], ["O", 0.4082, 0.5705, 0.7361], ["O", 0.307, 0.641, 0.9289], ["O", 0.4188, 0.111, 0.2148], ["O", 0.9206, 0.2681, 0.8386], ["Zr", 0.9979, 0.6065, 0.7068], ["Si", 0.2206, 0.639, 0.0512], ["N", 0.1568, 0.5348, 0.7489], ["O", 0.3341, 0.5323, 0.3373], ["O", 0.8302, 0.5534, 0.407], ["O", 0.4536, 0.3863, 0.5504], ["O", 0.4456, 0.3064, 0.341], ["Zr", 0.7573, 0.7121, 0.8435], ["O", 0.7659, 0.1285, 0.1657], ["Si", 0.0406, 0.7896, 0.9475], ["Si", 0.4855, 0.782, 0.392], ["O", 0.7987, 0.9057, 0.2], ["Si", 0.2724, 0.8799, 0.8114], ["N", 0.404, 0.6859, 0.4814], ["Si", 0.2762, 0.6349, 0.4264], ["O", 0.7918, 0.3602, 0.6643], ["O", 0.0715, 0.9634, 0.5527], ["N", 0.2217, 0.2794, 0.7148], ["O", 0.7734, 0.3342, 0.0376], ["Zr", 0.7864, 0.0407, 0.3503], ["O", 0.3723, 0.9025, 0.9238], ["O", 0.1815, 0.5645, 0.5064], ["Zr", 0.0898, 0.0865, 0.171], ["O", 0.8163, 0.0408, 0.6601], ["O", 0.5871, 0.0453, 0.9344], ["O", 0.4538, 0.237, 0.7594], ["N", 0.5955, 0.0387, 0.3668], ["Zr", 0.5216, 0.5567, 0.8973], ["O", 0.862, 0.5528, 0.8118], ["N", 0.2768, 0.7522, 0.1333], ["Si", 0.7419, 0.2724, 0.1626], ["O", 0.3218, 0.7808, 0.7238], ["O", 0.6292, 0.1616, 0.6004], ["Zr", 0.0094, 0.6136, 0.4185], ["O", 0.0557, 0.4429, 0.3362], ["O", 0.0291, 0.1202, 0.0065], ["N", 0.7696, 0.796, 0.6791], ["Zr", 0.5186, 0.0443, 0.5373], ["O", 0.957, 0.7754, 0.8276], ["O", 0.5585, 0.9465, 0.1418], ["Zr", 0.6845, 0.0677, 0.776], ["O", 0.9697, 0.8433, 0.0617]]}, "structure_after_r2scan": {"lattice_angstrom": [[11.497, -0.165, 0.03], [-0.165, 11.378, 0.072], [0.03, 0.072, 10.964]], "sites_fractional": [["Si", 0.2853, 0.546, 0.8113], ["O", 0.3233, 0.1935, 0.9357], ["O", 0.2502, 0.3354, 0.4548], ["Zr", 0.9377, 0.8983, 0.6707], ["N", 0.2317, 0.4987, 0.1055], ["Zr", 0.1573, 0.1087, 0.6649], ["O", 0.6606, 0.3979, 0.4728], ["O", 0.7266, 0.8803, 0.9065], ["Zr", 0.4819, 0.7341, 0.6485], ["O", 0.5934, 0.284, 0.1676], ["O", 0.4817, 0.5007, 0.0652], ["O", 0.7939, 0.7013, 0.1029], ["O", 0.6912, 0.5531, 0.9571], ["Zr", 0.6168, 0.3174, 0.6451], ["N", 0.284, 0.0167, 0.7532], ["Zr", 0.0311, 0.8907, 0.3931], ["O", 0.0844, 0.6646, 0.0085], ["Zr", 0.4262, 0.0756, 0.8657], ["O", 0.5432, 0.7072, 0.0063], ["O", 0.1609, 0.8591, 0.9], ["Zr", 0.443, 0.8101, 0.0915], ["O", 0.3738, 0.1522, 0.5158], ["O", 0.9876, 0.4938, 0.5841], ["Zr", 0.7824, 0.7213, 0.502], ["O", 0.7054, 0.217, 0.7911], ["Zr", 0.9723, 0.2507, 0.3718], ["N", 0.3491, 0.4234, 0.8902], ["Si", 0.9585, 0.1405, 0.8934], ["O", 0.5243, 0.8578, 0.5036], ["Zr", 0.883, 0.2056, 0.6481], ["N", 0.1851, 0.7287, 0.3631], ["N", 0.1577, 0.9411, 0.2571], ["Zr", 0.1417, 0.3973, 0.6023], ["Zr", 0.637, 0.6159, 0.1368], ["Zr", 0.5276, 0.5327, 0.425], ["N", 0.9899, 0.7353, 0.555], ["Si", 0.7543, 0.4406, 0.3669], ["Si", 0.3332, 0.2866, 0.8191], ["O", 0.5305, 0.9721, 0.7195], ["O", 0.8294, 0.1718, 0.4664], ["N", 0.8173, 0.3363, 0.2834], ["O", 0.8315, 0.0778, 0.9295], ["Si", 0.3535, 0.4366, 0.0492], ["N", 0.941, 0.748, 0.3035], ["N", 0.5466, 0.7114, 0.2674], ["Zr", 0.7837, 0.3904, 0.8609], ["Si", 0.2456, 0.8268, 0.2611], ["O", 0.5948, 0.6889, 0.7826], ["O", 0.3594, 0.3206, 0.1403], ["O", 0.6524, 0.5012, 0.28], ["Si", 0.4913, 0.0034, 0.2614], ["Si", 0.4642, 0.2536, 0.213], ["O", 0.8361, 0.9022, 0.4604], ["Si", 0.8793, 0.7946, 0.1744], ["O", 0.6134, 0.4237, 0.7928], ["N", 0.6196, 0.6406, 0.5282], ["Si", 0.3798, 0.2906, 0.4791], ["N", 0.964, 0.0682, 0.3063], ["N", 0.3919, 0.8846, 0.2979], ["N", 0.0124, 0.0724, 0.767], ["N", 0.035, 0.2468, 0.5516], ["Zr", 0.7188, 0.997, 0.0502], ["Zr", 0.2075, 0.402, 0.2725], ["O", 0.1305, 0.2379, 0.2567], ["O", 0.4036, 0.5757, 0.728], ["O", 0.2997, 0.6412, 0.925], ["O", 0.4215, 0.1166, 0.2082], ["O", 0.9291, 0.2727, 0.8372], ["Zr", 0.0015, 0.6102, 0.7117], ["Si", 0.2178, 0.6378, 0.0512], ["N", 0.1543, 0.5297, 0.7531], ["O", 0.3358, 0.5249, 0.3342], ["O", 0.8357, 0.552, 0.4138], ["O", 0.456, 0.3853, 0.5578], ["O", 0.4494, 0.3052, 0.3482], ["Zr", 0.7605, 0.7128, 0.8527], ["O", 0.7536, 0.1323, 0.1753], ["Si", 0.0468, 0.7926, 0.9567], ["Si", 0.4761, 0.7822, 0.3813], ["O", 0.7938, 0.9078, 0.1991], ["Si", 0.2825, 0.8839, 0.8231], ["N", 0.4016, 0.6821, 0.4759], ["Si", 0.2766, 0.6269, 0.4205], ["O", 0.796, 0.3581, 0.6585], ["O", 0.073, 0.9669, 0.5581], ["N", 0.2261, 0.2789, 0.7154], ["O", 0.7756, 0.3302, 0.0341], ["Zr", 0.7785, 0.0382, 0.3572], ["O", 0.38, 0.9042, 0.9374], ["O", 0.1855, 0.5557, 0.5069], ["Zr", 0.089, 0.0844, 0.1785], ["O", 0.8171, 0.0253, 0.6645], ["O", 0.5891, 0.0671, 0.9437], ["O", 0.4568, 0.2344, 0.7606], ["N", 0.5894, 0.038, 0.3678], ["Zr", 0.5263, 0.5472, 0.88], ["O", 0.8687, 0.5512, 0.8197], ["N", 0.2764, 0.7508, 0.132], ["Si", 0.7383, 0.2761, 0.1655], ["O", 0.3315, 0.7907, 0.728], ["O", 0.626, 0.1467, 0.5936], ["Zr", 0.0181, 0.6119, 0.4197], ["O", 0.055, 0.4382, 0.3388], ["O", 0.0377, 0.1345, 0.0128], ["N", 0.797, 0.7665, 0.6779], ["Zr", 0.5047, 0.039, 0.5407], ["O", 0.9633, 0.7786, 0.8363], ["O", 0.5542, 0.9483, 0.1401], ["Zr", 0.6851, 0.0443, 0.7809], ["O", 0.973, 0.8521, 0.0663]]}, "run_times": ["r²SCAN and HSE06 on the channel's crystal in our DFT code (4 atoms): 11 s on 16 vCPUs (Intel Xeon).", "melt, quench and vibrations of the glass with PET-MAD, 6 runs (110 atoms): 3,071 to 3,466 s each on 4 vCPUs (AMD EPYC).", "r²SCAN relaxation of the glass in our DFT code, 6 runs (110 atoms): 198 to 617 s each on 16 vCPUs (AMD EPYC, Intel Xeon).", "levels of the glass in our DFT code, once with HSE06 and twice with dielectric-dependent PBE0, 6 runs (110 atoms): 205 to 353 s each on 16 vCPUs (AMD EPYC, Intel Xeon).", "melt and quench of the insulator on the channel with PET-MAD, 10 runs (291 atoms): 1,126 to 1,804 s each on 16 vCPUs (AMD EPYC, Intel Xeon).", "r²SCAN relaxation of the stack in our DFT code, 10 runs (381 atoms): 379 to 1,571 s each on 16 vCPUs (Intel Xeon)."]}